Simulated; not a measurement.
{"formula": "NaLaCoWO6", "space_group": "P2_1", "property": "dielectric response", "method": {"name": "r²SCAN+U (U = 2.3 eV on Co and 3 eV on W) finite displacements for the vibrations and the Born charges, by forces and Berry phases, and HSE06 perturbation theory for the electronic permittivity, at 0 K, in its magnetic order", "program": "dft", "known_error": "In our tests of this method on magnetic insulators in which HSE06 gave a value, most of them with a U, the electronic permittivity was typically 5% from the measured one (12 crystals, whose mean errors reached 10%), and the static one typically 7% (15, many measured at room temperature, whose mean errors reached 21%)."}, "notes": ["Perturbation theory here doesn't take r²SCAN with spin, so the electronic permittivity is HSE06's, on the same structure.", "The indices and the reflectance, at normal incidence, hold well below the gap and above the vibrations, and the polarisability is by Clausius and Mossotti's relation. A single permittivity is a mean over directions, and the single index and the reflectance follow from the mean electronic permittivity. The principal indices are listed lowest first, and the birefringence is their spread.", "Tensors have x along a and y in the plane of a and b, and a Born tensor is that of the atom at its site's listed position, with a row for each direction of the field. An element's sites are numbered in the structure's order.", "The listed frequencies are harmonic, at Γ and transverse, with each degenerate set given once. Stability away from Γ wasn't calculated.", "The static permittivity is for a cell that keeps its shape, so it leaves out any part from a piezoelectric strain.", "The values leave out spin–orbit coupling.", "The remaining notes are on the crystal's structure and ground state.", "In our tests on oxides, the gap in r²SCAN with a U missed measured ones by 0.5 eV on average, and was about as often too wide as too narrow.", "r²SCAN+U can choose the wrong magnetic order, or give one to a crystal that really has none.", "With a U, an order of the d orbitals can distort a crystal far more than it really does."], "structure": {"cell": {"a": 5.524, "b": 5.552, "c": 7.9, "beta": 90.35}, "sites": [["Na", "2a", 0.2409, 0, 0.4995], ["La", "2a", 0.2542, 0.9418, 0.9987], ["Co", "2a", 0.2514, 0.4725, 0.2544], ["W", "2a", 0.248, 0.4732, 0.7297], ["O", "2a", 0.0215, 0.7696, 0.2785], ["O", "2a", 0.0544, 0.751, 0.7161], ["O", "2a", 0.1752, 0.4874, 0.992], ["O", "2a", 0.3303, 0.4512, 0.5088], ["O", "2a", 0.4612, 0.2099, 0.7995], ["O", "2a", 0.4833, 0.1851, 0.202]], "relaxed_in": "r²SCAN+U (U = 2.3 eV on Co and 3 eV on W)", "starting_structure": "a calculated one from the Open Quantum Materials Database"}, "values": {"static_permittivity": 20.2, "electronic_permittivity": 4.39, "ionic_permittivity": 15.8, "refractive_index": 2.1, "principal_refractive_indices": [2.057, 2.115, 2.116], "birefringence": 0.059, "reflectance_below_the_gap": 0.125, "electronic_polarisability_Å3_per_formula_unit": 15.3, "static_permittivity_tensor": [[19.0, 0, 0], [0, 24.9, 0], [0, 0, 16.7]], "electronic_permittivity_tensor": [[4.47, 0, -0.01], [0, 4.48, 0], [-0.01, 0, 4.23]], "born_charges_e": [{"site": "Na", "mean": 1.17, "tensor": [[1.12, 0, 0.1], [0.03, 1.12, -0.01], [-0.04, 0.06, 1.27]]}, {"site": "La", "mean": 4.16, "tensor": [[4.59, 0.3, 0.01], [0.25, 4.31, 0.13], [-0.07, 0.11, 3.59]]}, {"site": "Co", "mean": 2.64, "tensor": [[2.57, -0.16, -0.23], [0.1, 2.68, 0.05], [0.18, -0.02, 2.68]]}, {"site": "W", "mean": 6.9, "tensor": [[7.07, -0.15, 0.1], [-0.05, 7.11, 0.04], [-0.22, 0.05, 6.5]]}, {"site": "O1", "mean": -2.35, "tensor": [[-3.06, 1.18, 0.18], [1.4, -2.53, 0], [-0.01, 0.07, -1.45]]}, {"site": "O2", "mean": -2.38, "tensor": [[-2.36, 1.17, -0.02], [1.28, -3.25, -0.15], [-0.23, 0.01, -1.53]]}, {"site": "O3", "mean": -2.63, "tensor": [[-2.61, -0.16, 0.45], [-0.23, -2.24, -0.08], [0.35, -0.05, -3.05]]}, {"site": "O4", "mean": -2.23, "tensor": [[-1.25, 0.07, 0.44], [0.01, -1.18, -0.16], [0.69, -0.16, -4.26]]}, {"site": "O5", "mean": -2.65, "tensor": [[-2.83, 0.94, -0.41], [0.87, -3.25, 0.78], [-0.23, 0.49, -1.87]]}, {"site": "O6", "mean": -2.64, "tensor": [[-3.25, 0.86, -0.61], [0.77, -2.78, 0.29], [-0.42, 0.05, -1.88]]}], "infrared_active_frequencies_cm-1": [81, 88, 98, 108, 117, 123, 124, 129, 131, 143, 144, 148, 150, 151, 158, 167, 177, 189, 191, 205, 217, 220, 221, 233, 237, 245, 257, 262, 275, 286, 290, 304, 307, 317, 318, 341, 372, 376, 386, 418, 419, 430, 447, 461, 477, 498, 528, 539, 540, 606, 606, 639, 646, 737, 793, 850, 860], "permittivity_that_each_adds": [0.57, 0.01, 0.58, 0.0, 0.08, 0.3, 0.3, 0.6, 0.05, 0.34, 0.37, 0.0, 1.17, 0.22, 0.54, 0.1, 0.5, 0.15, 0.07, 0.15, 0.06, 0.99, 0.46, 0.76, 0.02, 0.0, 0.12, 0.02, 0.08, 0.1, 0.64, 0.64, 1.26, 1.37, 0.31, 1.2, 0.0, 0.05, 0.07, 0.01, 0.17, 0.09, 0.0, 0.0, 0.01, 0.0, 0.23, 0.13, 0.01, 0.04, 0.33, 0.31, 0.04, 0.0, 0.11, 0.07, 0.0], "other_optical_frequencies_cm-1": [], "highest_polar_longitudinal_frequency_cm-1": 896}, "ground_state": {"method": "r²SCAN+U", "program": "dft", "energy_above_hull_meV_per_atom": 0, "magnetic_order": "antiferromagnetic"}, "notes_on_the_results": {"notes": ["Of the 15.8 that the ions add to the mean permittivity, 1.37 comes from the vibration at 317 cm⁻¹ (kinetic energy 85% O). The lowest vibration that adds 0.1 or more is at 81 cm⁻¹ (33% W, 31% La and 25% O), and adds 0.57. The polar vibrations' mean frequency, weighted by what each adds and taken over inverse squares, is 179 cm⁻¹.", "The lowest optical vibration's kinetic energy is 33% W, 31% La and 25% O, and the highest one's 99% O.", "A comparison in PBEsol, with a U of 3.32 eV on Co and 6.2 eV on W, on the crystal relaxed again, gave no result. One of its runs stopped before its end. That relaxation, and any run in PBEsol with phonons or Berry phases, count in this record's times, but not in its values.", "The remaining notes are on the crystal's structure and ground state.", "The crystal's relaxation began in space group P2_1/m with 20 atoms in the primitive cell, and didn't keep that symmetry."]}, "run_times": {"this_property": ["r²SCAN+U finite-difference Γ-point phonons with their ground state (40 atoms, 32 k-points, spin-polarised): 79 min on 16 vCPUs (AMD EPYC).", "r²SCAN+U single point with Berry-phase polarisation, 61 runs (40 atoms, 54 k-points, spin-polarised): 63 s to 2.9 min each on 16 vCPUs, summing to 1.7 h.", "HSE06 single point (40 atoms, 12 k-points, spin-polarised): 22 min on 16 vCPUs (AMD EPYC).", "HSE06 DFPT permittivity and Born charges with their ground state (40 atoms, 12 k-points, further k-points of its own for the field's response, spin-polarised): 10 min on 32 vCPUs (AMD EPYC).", "PBEsol+U single point, 2 runs (40 atoms, 16 k-points, spin-polarised): 28 to 76 s each on 4 vCPUs (AMD EPYC).", "PBEsol+U single point (40 atoms, 80 k-points, spin-polarised): 39 s on 16 vCPUs (AMD EPYC).", "PBEsol+U search for the lowest filling of the orbitals (40 atoms, 9 k-points, spin-polarised, light settings): 8.0 min on 4 vCPUs (AMD EPYC).", "PBEsol+U relaxation (40 atoms, 16 k-points, spin-polarised, 7 steps): 41 s on 16 vCPUs (AMD EPYC).", "PBEsol+U single point with band energies, 2 runs (40 atoms, 80 k-points, spin-polarised): 70 s (bands at 21 k-points) and 1.7 min (bands at 72 k-points) on 16 vCPUs (AMD EPYC).", "PBEsol+U DFPT Γ-point phonons, permittivity and Born charges with their ground state, unfinished (40 atoms, 32 k-points, spin-polarised): 99 min on 16 vCPUs (AMD EPYC).", "Together these used 88 vCPU-hours."]}}